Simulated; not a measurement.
{"formula": "La3As2O", "space_group": "Pnma", "property": "Bader charges", "method": {"name": "r²SCAN+rVV10, with Bader's analysis of the density", "program": "our DFT code", "known_error": "In our tests on over 100 crystals, our DFT code's and VASP's mean charges of an element differed by 0.01 e in the median, and by about 0.3 e at most, in perchlorates, where our DFT code's match a calculation with all the electrons."}, "notes": ["Sites are numbered by element in the order of the structure's list, and are given only where an element's atoms differ by 0.05 e or more.", "A Bader charge is not an oxidation state: in a salt it's usually smaller, and in an alloy it also counts how the atoms share the space.", "Our own script averages the atoms' charges, and gives any maximum of the density on a bond between two like atoms of a non-metal or metalloid to those atoms.", "Electrons between the atoms, as in an electride, count as an atom's unless the density has a maximum there."], "values": {"mean_charges_e": {"La": 1.66, "As": -1.8, "O": -1.37}, "charges_of_unlike_sites_e": {"La1": 1.73, "La2": 1.6, "La3": 1.63}, "mean_basin_volumes_Å3": {"La": 23.0, "As": 36.1, "O": 13.8}}, "structure": {"cell": {"a": 8.609, "b": 4.262, "c": 16.892}, "sites": [["La", "4c", 0.0021, 0.25, 0.1043], ["La", "4c", 0.1365, 0.25, 0.573], ["La", "4c", 0.3303, 0.25, 0.7739], ["As", "4c", 0.2446, 0.25, 0.9613], ["As", "4c", 0.407, 0.25, 0.2153], ["O", "4c", 0.3798, 0.25, 0.6372]], "relaxed_in": "r²SCAN+rVV10", "starting_structure": "a calculated one from the Alexandria database"}, "ground_state": {"method": "r²SCAN+rVV10", "program": "our DFT code", "energy_above_hull_meV_per_atom": 33, "magnetic_order": "none"}, "run_times": {"this_property": ["Our DFT code, r²SCAN+rVV10 single point with Bader charges (24 atoms, 144 k-points): 27 s on 16 vCPUs (AMD EPYC)."]}}